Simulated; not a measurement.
{"material": "amorphous SiO₂/largely crystalline HfO₂ with an oxide layer of 75% P and 25% Dy", "family": "dipole layers between amorphous silica and largely crystalline hafnia", "design": {"dopant": "Dy", "codopant": "P", "share": 75}, "added_cations_1e14_per_cm2": {"Dy": 1.81, "P": 5.44}, "method": "Learned potentials made this structure. NEP89 quenched the two films, and PET-MAD relaxed them, and then, with every mass set to 25 u, melted the middle of the stack at 5000 K, held it at 3200 K for 4.5 ps, cooled it to 1400 K in 9 ps and then to 100 K, and relaxed it. r²SCAN in our DFT code at 500 eV (PAW, Γ point, dipole correction) then relaxed it for up to 12 steps, towards 0.12 eV/Å. Atoms tagged 0 stayed where the potentials put them, and those tagged 2 moved as one body. The undoped stacks' and crystalline oxides' values were calculated beforehand in our DFT code, with the same PAW files. A threshold shift is the vacuum step of a blank, which is the same stack with a layer of HfO₂, less this stack's. The learned potential is poor for open 4f shells, so it melted Y in place of Dy, and only the DFT relaxation tells the two apart. There Dy is trivalent, with its 4f electrons held in the core, so their levels are left out of the gap. In trials with P alone, no chain of bonds joined the silica to the hafnia in 3 of 16 cells. The shift of such a cell is that of two separate faces with the oxide between them, and not of a bonded gate stack.", "check_against_measurements": "This method missed its check: for six elements, differences between mean shifts were 0.32 V off, where 0.25 was allowed and predicting no change gives 0.44. That supports a large change's direction, and not its size. The other quantities are unchecked. Measured with Dy alone, in other stacks: about −0.25 V from a 1 nm cap, of which an unknown share reached the interface (Van Elshocht et al., Journal of Vacuum Science and Technology B 27, 209, 2009). No measured shift was compared for P.", "limits": "There is no silicon channel, gate metal or fixed charge, and the layer was put at the interface by hand. The potentials have no explicit long-range electrostatics. PET-MAD's energies favour large dipoles more than r²SCAN's do, so it probably exaggerates differences between layers. The slab's free faces can set its gap. The melt's height is fixed by an assumed volume for each oxide, which the added thickness mostly repeats.", "note": "This is one small glass. Its step scatters from glass to glass by 0.6 to 1.2 V, depending on the layer, so only the mean of many is a prediction. A state's shares are as our DFT code divides it among the atoms, and another division would give other shares.", "caution": "Some of these results are doubtful; see the notes after them.", "zero_of_the_shifts": "The blank only adds HfO₂ to HfO₂, which should shift nothing, yet its vacuum step lies 0.26 ± 0.05 V from that of the stack with no layer, for an unknown cause. So the zero of these shifts is unsure by about that much, and those from the blank were mostly more negative than the measured ones.", "threshold_shift_of_all_cells_V": {"mean": -0.463, "standard_error": 0.103, "cells": 126, "mean_from_the_stack_with_no_layer": -0.189}, "r2SCAN": {"vacuum_step_hafnia_less_silica_eV": -1.013, "slab_gap_eV": 4.369, "highest_filled_state_shares": {"O": 0.94, "Si": 0.0, "Hf": 0.05, "P": 0.0, "Dy": 0.0}, "lowest_empty_state_shares": {"O": 0.4, "Si": 0.0, "Hf": 0.6, "P": 0.0, "Dy": 0.0}, "threshold_shift_V": -0.627, "largest_force_left_eV_per_angstrom": 0.074, "dopants": {"Dy": {"effective_coordination_number": 5.25, "oxygen_bond_angstrom": 2.297, "share_of_its_oxygens_on_Si": 0.2, "share_of_its_oxygens_on_Hf": 0.3}, "P": {"effective_coordination_number": 3.96, "oxygen_bond_angstrom": 1.54, "share_of_its_oxygens_on_Si": 0.08, "share_of_its_oxygens_on_Hf": 0.71}}, "Si_O_Si_bridges": 46, "oxygens_on_one_Si": 4, "O_O_bonds": 0}, "HSE06_on_that_structure": {"vacuum_step_hafnia_less_silica_eV": -1.106, "slab_gap_eV": 5.416}, "structure_from_the_learned_potentials": {"cell_angstrom": [10.5, 10.5, 30.0], "elements": "O O Si O Si O Si O O O O Si O Si O O Si O O O O O O Si O O O O Si O O O Si Si Si O O Si O O Si O Si O O Si Si O O Si O Si Si O Si Si O O O O O O O O O O O Si O O Si Si O O Hf Hf O O O Hf Hf O O O O Hf Hf O Hf O Hf Hf O O O O O O O Hf Hf O O O O O O O O O Hf Hf O O O Hf Hf O O Hf O Hf O O O O Hf O Hf Hf O Hf Hf O O O O O Hf O Hf O O O O P O O O P P P O Dy P O O O O O P O O O O O O O Dy O", "tags": "00001100111011010101000000110000100001011011001110101111010001100100101011122122111212212221211121221111211112211212122221222111222112221212122111111111111111111111111111", "positions_angstrom": [[2.664, 7.051, 7.442], [5.564, 3.476, 7.913], [6.219, 0.589, 6.943], [2.446, 10.055, 8.853], [3.909, 5.156, 12.499], [6.102, 0.402, 10.367], [6.163, 3.412, 6.413], [1.375, 8.033, 5.409], [8.37, 9.965, 9.94], [6.626, 6.921, 10.015], [9.801, 8.58, 11.723], [8.824, 4.387, 7.231], [5.053, 6.07, 11.805], [5.066, 2.559, 11.808], [7.292, 1.156, 8.055], [0.319, 5.896, 11.427], [5.41, 6.345, 5.919], [4.02, 7.22, 9.727], [6.736, 7.254, 5.61], [0.325, 10.401, 10.153], [0.376, 8.959, 7.66], [8.032, 5.595, 7.911], [9.531, 3.603, 8.471], [0.558, 3.048, 8.493], [3.46, 4.846, 8.492], [6.916, 9.828, 6.209], [4.469, 3.663, 12.836], [6.686, 2.438, 12.227], [0.179, 8.973, 6.062], [4.008, 6.889, 5.225], [3.392, 2.081, 8.513], [5.607, 4.732, 5.595], [1.128, 4.476, 11.377], [7.649, 8.38, 6.401], [3.836, 6.4, 8.369], [9.908, 4.815, 6.09], [5.872, 1.86, 5.946], [9.523, 10.07, 11.07], [5.21, 6.528, 7.518], [1.103, 7.948, 9.94], [8.209, 2.272, 11.707], [7.77, 8.082, 8.011], [5.251, 7.307, 10.791], [9.191, 6.872, 9.811], [9.162, 8.438, 5.763], [3.307, 0.58, 7.891], [7.845, 6.817, 8.967], [9.045, 0.816, 12.117], [0.72, 3.773, 12.848], [0.934, 4.253, 5.985], [2.671, 4.896, 11.477], [4.21, 3.451, 8.777], [7.451, 0.752, 9.583], [6.625, 10.345, 13.088], [1.041, 9.344, 9.103], [5.615, 10.321, 11.849], [0.987, 2.714, 5.363], [4.766, 3.203, 10.326], [1.383, 4.032, 7.514], [1.86, 5.415, 5.351], [4.829, 0.07, 7.639], [0.965, 3.434, 10.085], [8.168, 2.117, 10.127], [2.594, 0.757, 6.436], [7.766, 3.491, 6.431], [8.902, 3.64, 12.274], [0.278, 0.039, 5.556], [2.464, 6.873, 5.822], [5.176, 8.766, 11.509], [0.528, 1.597, 7.745], [10.37, 7.31, 10.784], [1.073, 1.298, 6.215], [2.202, 6.875, 20.833], [0.252, 6.687, 17.102], [8.583, 4.938, 20.643], [2.413, 8.594, 24.354], [0.942, 8.597, 22.961], [4.848, 10.114, 20.873], [8.913, 8.605, 22.753], [2.415, 1.592, 24.353], [8.998, 8.733, 20.657], [7.693, 10.136, 20.09], [8.229, 7.291, 16.779], [1.267, 10.345, 24.775], [2.099, 3.29, 21.087], [2.414, 5.09, 24.351], [10.33, 3.343, 23.238], [9.872, 3.389, 21.137], [7.667, 5.095, 24.338], [3.712, 6.842, 24.724], [5.077, 6.844, 23.248], [3.107, 1.682, 20.762], [3.71, 10.343, 24.729], [4.784, 3.223, 21.158], [7.478, 7.15, 20.889], [6.59, 5.335, 19.712], [8.914, 1.594, 22.756], [5.734, 4.809, 15.219], [0.945, 5.092, 22.955], [5.074, 10.344, 23.251], [3.039, 5.016, 20.741], [3.897, 9.66, 18.393], [9.989, 10.413, 21.18], [10.018, 6.757, 21.026], [3.659, 8.598, 22.768], [9.897, 3.385, 16.917], [2.187, 10.357, 20.71], [1.67, 4.907, 19.021], [3.663, 7.938, 16.523], [6.189, 8.595, 22.955], [5.078, 3.343, 23.248], [9.279, 5.305, 16.797], [7.532, 3.141, 20.333], [6.191, 1.592, 22.961], [9.387, 5.392, 18.874], [10.332, 6.844, 23.237], [3.23, 8.777, 20.57], [8.964, 6.847, 24.706], [6.521, 10.342, 24.773], [7.666, 8.595, 24.34], [8.917, 5.096, 22.753], [4.371, 6.297, 15.491], [1.267, 3.344, 24.775], [8.962, 10.347, 24.716], [3.663, 1.591, 22.767], [4.934, 6.731, 21.089], [5.958, 10.078, 19.024], [10.054, 8.489, 18.99], [7.668, 1.593, 24.344], [10.329, 10.347, 23.241], [3.711, 3.34, 24.724], [2.891, 3.791, 17.823], [8.946, 1.647, 20.566], [6.191, 5.095, 22.954], [6.522, 3.348, 24.769], [1.269, 6.841, 24.769], [4.171, 4.798, 19.127], [8.962, 3.346, 24.709], [0.652, 6.641, 19.212], [3.663, 5.09, 22.768], [5.671, 3.272, 19.323], [0.945, 1.595, 22.959], [6.523, 6.846, 24.768], [6.256, 1.438, 18.754], [6.776, 2.485, 15.453], [6.175, 6.772, 20.134], [9.592, 2.308, 14.219], [9.564, 4.814, 14.546], [9.935, 1.765, 18.855], [7.247, 8.34, 16.169], [10.46, 2.034, 17.408], [2.924, 8.794, 17.53], [3.489, 6.018, 13.791], [10.138, 8.933, 16.896], [9.824, 3.659, 13.596], [1.774, 9.525, 16.874], [5.166, 3.383, 17.19], [5.838, 7.79, 19.086], [4.491, 1.042, 12.083], [6.749, 9.364, 17.221], [6.28, 3.737, 16.172], [7.399, 4.424, 16.992], [3.159, 5.095, 16.413], [1.483, 2.258, 17.44], [2.35, 7.93, 18.71], [9.97, 0.818, 16.595], [3.747, 2.241, 18.991], [8.271, 9.238, 15.352], [7.89, 0.827, 14.553], [6.13, 7.658, 15.415]]}, "structure_after_r2SCAN": {"cell_angstrom": [10.5, 10.5, 30.0], "elements": "O O Si O Si O Si O O O O Si O Si O O Si O O O O O O Si O O O O Si O O O Si Si Si O O Si O O Si O Si O O Si Si O O Si O Si Si O Si Si O O O O O O O O O O O Si O O Si Si O O Hf Hf O O O Hf Hf O O O O Hf Hf O Hf O Hf Hf O O O O O O O Hf Hf O O O O O O O O O Hf Hf O O O Hf Hf O O Hf O Hf O O O O Hf O Hf Hf O Hf Hf O O O O O Hf O Hf O O O O P O O O P P P O Dy P O O O O O P O O O O O O O Dy O", "tags": "00001100111011010101000000110000100001011011001110101111010001100100101011122122111212212221211121221111211112211212122221222111222112221212122111111111111111111111111111", "positions_angstrom": [[2.664, 7.051, 7.442], [5.564, 3.476, 7.913], [6.219, 0.589, 6.943], [2.446, 10.055, 8.853], [3.94, 5.008, 12.411], [6.209, 0.265, 10.358], [6.163, 3.412, 6.413], [1.375, 8.033, 5.409], [8.453, 9.835, 9.851], [6.663, 6.887, 10.023], [9.835, 8.44, 11.712], [8.824, 4.387, 7.231], [5.08, 5.954, 11.763], [5.096, 2.429, 11.742], [7.292, 1.156, 8.055], [0.335, 5.782, 11.422], [5.41, 6.345, 5.919], [4.042, 7.195, 9.733], [6.736, 7.254, 5.61], [0.37, 10.306, 10.185], [0.376, 8.959, 7.66], [8.032, 5.595, 7.911], [9.531, 3.603, 8.471], [0.558, 3.048, 8.493], [3.46, 4.846, 8.492], [6.916, 9.828, 6.209], [4.436, 3.501, 12.752], [6.704, 2.378, 12.103], [0.179, 8.973, 6.062], [4.008, 6.889, 5.225], [3.392, 2.081, 8.513], [5.607, 4.732, 5.595], [1.185, 4.386, 11.336], [7.649, 8.38, 6.401], [3.836, 6.4, 8.369], [9.908, 4.815, 6.09], [5.872, 1.86, 5.946], [9.552, 9.913, 11.036], [5.21, 6.528, 7.518], [1.139, 7.862, 9.905], [8.226, 2.051, 11.732], [7.77, 8.082, 8.011], [5.278, 7.23, 10.796], [9.24, 6.803, 9.767], [9.162, 8.438, 5.763], [3.307, 0.58, 7.891], [7.867, 6.81, 8.963], [9.028, 0.574, 12.125], [0.906, 3.564, 12.751], [0.934, 4.253, 5.985], [2.711, 4.866, 11.367], [4.21, 3.451, 8.777], [7.535, 0.64, 9.546], [6.76, 10.162, 13.049], [1.071, 9.286, 9.102], [5.713, 10.194, 11.849], [0.987, 2.714, 5.363], [4.788, 3.132, 10.291], [1.383, 4.032, 7.514], [1.86, 5.415, 5.351], [4.829, 0.07, 7.639], [0.993, 3.363, 10.059], [8.32, 1.943, 10.144], [2.594, 0.757, 6.436], [7.766, 3.491, 6.431], [9.036, 3.269, 12.427], [0.278, 0.039, 5.556], [2.464, 6.873, 5.822], [5.199, 8.667, 11.529], [0.528, 1.597, 7.745], [10.417, 7.199, 10.754], [1.073, 1.298, 6.215], [2.401, 5.826, 20.692], [0.481, 5.79, 16.998], [8.788, 3.878, 20.485], [2.602, 7.512, 24.192], [1.132, 7.515, 22.798], [5.071, 9.065, 20.763], [9.103, 7.523, 22.591], [2.604, 0.51, 24.191], [9.182, 7.691, 20.508], [7.896, 9.119, 19.941], [8.488, 6.453, 16.557], [1.456, 9.263, 24.612], [2.299, 2.211, 20.911], [2.603, 4.008, 24.189], [10.52, 2.261, 23.076], [10.071, 2.322, 20.959], [7.857, 4.013, 24.176], [3.901, 5.761, 24.561], [5.266, 5.762, 23.086], [3.343, 0.635, 20.571], [3.9, 9.261, 24.566], [4.993, 2.125, 20.974], [7.663, 6.123, 20.71], [6.785, 4.283, 19.573], [9.103, 0.512, 22.594], [5.905, 3.983, 15.067], [1.135, 4.011, 22.793], [5.264, 9.262, 23.088], [3.212, 3.954, 20.584], [4.075, 8.733, 18.346], [10.189, 9.354, 21.015], [10.219, 5.729, 20.898], [3.849, 7.516, 22.605], [9.911, 2.465, 16.833], [2.407, 9.308, 20.608], [1.86, 3.9, 18.856], [3.898, 7.1, 16.456], [6.378, 7.513, 22.792], [5.267, 2.261, 23.085], [9.463, 4.467, 16.708], [7.758, 2.082, 20.104], [6.381, 0.51, 22.799], [9.605, 4.446, 18.768], [10.522, 5.762, 23.074], [3.446, 7.735, 20.459], [9.154, 5.765, 24.544], [6.71, 9.26, 24.61], [7.856, 7.514, 24.177], [9.106, 4.014, 22.59], [4.563, 5.492, 15.427], [1.456, 2.262, 24.612], [9.152, 9.265, 24.554], [3.852, 0.509, 22.605], [5.135, 5.674, 20.929], [6.162, 9.06, 18.898], [10.244, 7.494, 18.85], [7.858, 0.511, 24.181], [10.518, 9.265, 23.078], [3.901, 2.258, 24.561], [3.086, 2.826, 17.626], [9.164, 0.584, 20.383], [6.381, 4.013, 22.791], [6.711, 2.266, 24.606], [1.459, 5.76, 24.607], [4.356, 3.774, 18.98], [9.151, 2.264, 24.547], [0.873, 5.66, 19.098], [3.852, 4.008, 22.605], [5.867, 2.253, 19.137], [1.134, 0.513, 22.796], [6.712, 5.764, 24.605], [6.4, 0.407, 18.595], [7.182, 1.793, 15.287], [6.364, 5.725, 19.967], [10.122, 1.782, 14.115], [9.834, 4.25, 14.62], [10.133, 0.692, 18.63], [7.469, 7.497, 15.977], [10.578, 1.132, 17.196], [3.106, 7.892, 17.467], [3.548, 5.707, 13.798], [10.335, 7.973, 16.765], [10.122, 3.176, 13.586], [1.95, 8.625, 16.831], [5.426, 2.443, 16.996], [6.003, 6.728, 18.908], [4.577, 0.903, 12.046], [6.972, 8.419, 17.108], [6.516, 2.957, 16.022], [7.537, 3.726, 16.886], [3.385, 4.205, 16.278], [1.59, 1.395, 17.15], [2.559, 6.956, 18.595], [10.076, -0.034, 16.295], [3.903, 1.254, 18.772], [8.433, 8.438, 15.166], [8.363, 0.173, 14.497], [6.35, 6.8, 15.246]]}, "notes_on_the_results": {"known_limit": "Where our DFT code holds a lanthanide's 4f shell in the core, it uses pslibrary's PAW files with an added f projector. That projector was set by agreement with VASP, so a repeat in VASP isn't wholly independent. "}, "run_times": ["melt and quench of 2 cells with the learned potential PET-MAD, 64 runs (170 atoms): 3,767 to 6,128 s each on 4 vCPUs (AMD EPYC).", "r²SCAN relaxation in our DFT code, 128 runs (170 atoms): 126 to 942 s each on 16 vCPUs (AMD EPYC, Intel Xeon).", "HSE06 single point in our DFT code, 4 runs (170 atoms): 458 to 932 s each on 16 vCPUs (AMD EPYC, Intel Xeon)."]}